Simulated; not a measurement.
{"formula": "HfS2", "space_group": "R-3m", "property": "Seebeck coefficient against doping and temperature", "of": {"carriers": "holes"}, "method": {"name": "Boltzmann equation at a constant relaxation time, on HSE06's bands with spin–orbit coupling, as our own script fitted them to its levels and r²SCAN's", "program": "The DFT code and BoltzTraP2 26.3.1"}, "notes": ["BoltzTraP2 interpolated the bands from 418 k-points that symmetry leaves distinct, and misses further points near the edges by about 2 meV.", "Each mass is that of one parabolic band with as many holes and the same conductivity or Seebeck coefficient.", "The values without an axis are for grains of all orientations side by side.", "While one sign of carrier conducts, the coefficient depends on how the relaxation time changes with energy, and not on its length. The second set of values has scattering in proportion to the density of states, which in doped crystals missed measurements by more, nearly always falling short, and sometimes had the wrong sign.", "The highest power factor is sought among the dopings of 10¹⁷ to 10²¹ per cm³ that give the coefficient the carriers' own sign, and leave the Fermi level within 0.5 eV of the gap.", "Doping only moves the Fermi level in the static crystal's bands, which is crude at 10²¹ per cm³. Phonon drag and polarons are left out, and whether the crystal can be so doped or so heated isn't calculated.", "The remaining notes are on the crystal's structure and ground state.", "The gap in r²SCAN+rVV10 is typically 20 to 30% too narrow, by our tests."], "caution": "Some of these results are doubtful; see the notes after them.", "values": {"net_doping_per_cm3": [1e+18, 1e+19, 1e+20, 1e+21], "seebeck_coefficient_microvolt_per_K": {"300 K": [607, 409, 214, 53], "600 K": [678, 480, 282, 102], "900 K": [722, 524, 326, 140]}, "seebeck_coefficient_with_scattering_by_density_of_states_microvolt_per_K": {"300 K": [544, 350, 182, 38], "600 K": [644, 447, 253, 74], "900 K": [688, 489, 293, 106]}, "seebeck_coefficient_by_axis_microvolt_per_K": {"a": {"300 K": [615, 418, 229, 66], "600 K": [700, 502, 305, 120], "900 K": [746, 548, 350, 160]}, "c": {"300 K": [601, 402, 203, 36], "600 K": [656, 457, 259, 74], "900 K": [691, 493, 295, 106]}}, "conductivity_over_relaxation_time_1e18_per_ohm_m_s": {"300 K": [0.034, 0.34, 3.3, 31], "600 K": [0.032, 0.32, 3.2, 31], "900 K": [0.031, 0.31, 3.1, 30]}, "conductivity_over_relaxation_time_by_axis_1e18_per_ohm_m_s": {"a": {"300 K": [0.022, 0.22, 2.2, 27], "600 K": [0.024, 0.24, 2.4, 28], "900 K": [0.026, 0.26, 2.6, 29]}, "c": {"300 K": [0.057, 0.57, 5.6, 39], "600 K": [0.048, 0.48, 4.7, 36], "900 K": [0.041, 0.41, 4.0, 32]}}, "undoped_seebeck_coefficient_microvolt_per_K": {"900 K": -302}, "undoped_seebeck_coefficient_with_scattering_by_density_of_states_microvolt_per_K": {"900 K": -508}, "undoped_seebeck_coefficient_by_axis_microvolt_per_K": {"a": {"900 K": -494}, "c": {"900 K": 202}}, "undoped_conductivity_over_relaxation_time_1e18_per_ohm_m_s": {"900 K": 0.00035}, "undoped_conductivity_over_relaxation_time_by_axis_1e18_per_ohm_m_s": {"a": {"900 K": 0.00038}, "c": {"900 K": 0.00029}}, "undoped_carriers_of_each_sign_per_cm3": {"900 K": 4100000000000000.0}, "fermi_level_below_the_valence_band_top_eV": {"300 K": [-0.11, -0.05, 0.01, 0.16], "600 K": [-0.28, -0.16, -0.04, 0.15], "900 K": [-0.47, -0.29, -0.11, 0.13]}, "conductivity_mass_in_electron_masses": {"300 K": [0.84, 0.84, 0.86, 0.9], "600 K": [0.88, 0.88, 0.88, 0.92], "900 K": [0.9, 0.9, 0.91, 0.94]}, "seebeck_mass_in_electron_masses": {"300 K": [2.4, 2.4, 2.3, 1.8], "600 K": [2.1, 2.1, 2.1, 1.8], "900 K": [2.0, 2.0, 1.9, 1.8]}, "highest_power_factor_over_relaxation_time_1e10_W_per_m_K2_s": {"300 K": 16, "600 K": 36, "900 K": 59}, "doping_at_that_power_factor_per_cm3": {"300 K": 2e+20, "600 K": 4e+20, "900 K": 9e+20}, "seebeck_coefficient_at_that_power_factor_microvolt_per_K": {"300 K": 164, "600 K": 159, "900 K": 151}, "gap_of_these_bands_eV": 1.75}, "structure": {"cell": {"a": 3.633, "c": 18.021}, "sites": [["Hf", "3a", 0, 0, 0], ["S", "6c", 0, 0, 0.2536]], "relaxed_in": "r²SCAN+rVV10", "starting_structure": "a calculated one from the Alexandria database"}, "ground_state": {"method": "r²SCAN+rVV10", "program": "dft", "energy_above_hull_meV_per_atom": 7, "magnetic_order": "none"}, "notes_on_the_results": {"notes": ["The bands are r²SCAN's, corrected by a fit to HSE06's own levels at 64 k-points. Near the edges the fit misses a point that is left out of it by about 3 meV, on average.", "The bands have a gap of 1.75 eV, against a gap of 1.28 eV in r²SCAN with spin–orbit coupling.", "Within 0.3 eV of their top, the valence bands have maxima at Γ (one valley), at Γ (one valley, 0.03 eV lower) and at Γ (one valley, 0.23 eV lower).", "The undoped values hang on the gap, and the coefficient above all on the assumption that electrons and holes have the same relaxation time. At 900 K they hold only for a perfect crystal, since a real one's defects can outnumber so few carriers. At 900 K the coefficient can be tens of μV/K off, since the sums count no state over 18 kT from the Fermi level. At 300 and 600 K the gap is too wide for the sums to give them.", "The remaining notes are on the crystal's structure and ground state.", "The crystal lies 7 meV per atom above another structure of this formula, in space group P-3m1."], "on_the_method": {"known_error": "In our only tests with gaps over 1 eV in r²SCAN, on three oxides and TiCoSb, whose gaps reach 2.2 eV, it fell short of all 14 measured coefficients, typically by a third."}}, "run_times": {"this_property": ["r²SCAN single point, 2 runs (3 atoms): 3 s (196 k-points) and 4 s (500 k-points) on 4 vCPUs (AMD EPYC).", "r²SCAN single point with band energies, 2 runs (3 atoms, 196 k-points): 5 s (bands at 16 k-points) and 6 s (bands at 99 k-points) on 4 vCPUs (AMD EPYC).", "r²SCAN+SOC single point with band energies, 3 runs (3 atoms, 196 k-points): from 7 s (bands at 16 k-points) to 10 s (bands at 58 k-points) on 4 vCPUs (AMD EPYC), summing to 26 s.", "r²SCAN+SOC single point with band energies, 2 runs (3 atoms, 196 k-points): 7 s (bands at 169 k-points) and 10 s (bands at 234 k-points) on 16 vCPUs (AMD EPYC).", "Gaussian-process model of a hybrid's correction to the bands, 3 runs: 1 s each on 4 vCPUs (AMD EPYC), summing to 3 s.", "HSE06+SOC single point with band energies, 2 runs (3 atoms, 108 k-points, light settings): 27 s (bands at 20 k-points) and 31 s (bands at 28 k-points) on 16 vCPUs (AMD EPYC).", "BoltzTraP2, band interpolation and Boltzmann transport (3 atoms, 5 bands, 418 irreducible k-points): 6 s on 4 vCPUs (AMD EPYC).", "BoltzTraP2, band interpolation and search for valleys (3 atoms, 5 bands, 418 irreducible k-points): 5 s on 4 vCPUs (AMD EPYC).", "Together these used 24 vCPU-minutes."]}}